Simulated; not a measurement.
{"molecule": "Co(EtCp)(OH)", "what": "How (ethylcyclopentadienyl)(hydroxo)cobalt ionises, takes up an electron and breaks into ions, in the gas", "formula": "C7H10CoO", "ligands": {"EtCp": "ethylcyclopentadienyl", "OH": "hydroxo"}, "about": "Each species is calculated as one molecule in vacuum, in its lowest form found. Molecules are chosen to fill series, and some have never been made.", "series": ["The ions of M(EtCp)(OH), in the gas", "The ions of Co(OH)X, in the gas", "The ions of Co(EtCp)X, in the gas", "The ions of Co(EtCp)₂₋ₙ(OH)ₙ, in the gas", "Ions by the loss of EtCp from M(EtCp)(OH), in the gas", "Ions by the loss of X from Co(OH)X, in the gas", "Ions by the loss of EtCp from Co(EtCp)X, in the gas", "Ions by the loss of OH from M(EtCp)(OH), in the gas", "Ions by the loss of OH from Co(OH)X, in the gas", "Ions by the loss of X from Co(EtCp)X, in the gas"], "method": {"program": "PySCF 2.15.1, with density fitting. Our own code converges most of its orbitals, by direct minimisation, moves the atoms, and does some of its sums in a faster order.", "structures": "Relaxed in ωB97X-D3(BJ) and def2-TZVP (def2-SVP on C and H past 12 atoms), with core potentials beyond Kr, and with diffuse s and p functions for an anion. Differences of its forces gave the harmonic vibrations. Hirshfeld's charges and spins rest on spherical, spin-restricted Hartree–Fock atoms in their ground configurations, with fractional fillings.", "search": "A neutral's shapes, conformers and spins were searched with the learned potential OrbMol-v2, and then with DFT. Each ion was relaxed in its likely spins, first in def2-SVP, from the neutral's structure, from forms that the potential proposed and, with up to 8 atoms, from stretched and bent ones. It's the lowest form that any start reached, even if its bonds changed. Other isomers weren't searched for, and may lie lower.", "energies": "Differences of single points on those structures, with all electrons and scalar relativity (X2C), in x2c-TZVPPall with diffuse s, p and d functions (on H, x2c-TZVPall with a diffuse s). Each electronic state is the lowest found in ωB97X-D3(BJ), and the other methods start from it. Open shells are unrestricted, and so is a singlet where that was found to lower it. The main method is ωB97M-V, whose VV10 term is added after convergence, and B2GP-PLYP is a double hybrid. Each species has the spin that is lowest in ωB97M-V, unless all three other functionals put another lower. PBE0, and r²SCAN more so, tend to spread a hole or an extra electron too widely, which makes such ions too stable. An anion counts only if it holds its electron, in ωB97M-V and at its own structure, since the energy of one that doesn't depends on the basis.", "shared_terms": "Every method's value includes the same spin–orbit shift, from two-component X2C with Boettger's screening, in a split-valence basis, with 30% exact and 70% non-collinear Slater exchange, whose spin part is scaled where a transition metal's spin would otherwise change. In tests that scaling itself lowered a state by up to 0.14 eV (2% of an ionisation energy), and which states had it isn't recorded. The shift can also miss much of a degenerate level's lowering, which matters most in small radicals of heavy metals. Adiabatic values and thresholds are for 0 K, with the same unscaled zero-point energies. Vertical ones have none. An affinity is positive where the anion lies below the neutral.", "neutrals_whose_search_was_refined_in_PBE0-D3(BJ)_in_dft": ["Co(EtCp)(OH)", "EtCp", "Co(EtCp)", "OH"]}, "checks_against_measurements": ["On 24 measured vertical ionisation energies of transition metals' compounds (d⁰ and d¹⁰ halides and oxides, metallocenes and two carbonyls), ωB97M-V is off by a mean of 0.22 eV (2.3%), which passes the limit of 5% that was set beforehand, as do its trends. It had no case like this one, so this counts as unchecked.", "On 23 measured adiabatic ionisation energies of transition metals' compounds (small oxides, carbonyls, Cp compounds and three monofluorides), ωB97M-V is off by a mean of 0.22 eV (2.9%), which passes the limit of 5% that was set beforehand, as do its trends. It had no case like this one, so this counts as unchecked.", "On 36 measured adiabatic electron affinities of transition metals' compounds (mostly oxides and carbonyls, with only two halides), ωB97M-V is off by a mean of 0.20 eV (9.8%), which passes the limit of 12% that was set beforehand, as do its trends. It had no case like this one, so this counts as unchecked.", "On 14 measured vertical detachment energies (two thirds of them of metal halides' closed-shell anions), ωB97M-V is off by a mean of 0.13 eV (2.7%), but that is too few to judge. It gave no value for 1 more. Its mean signed error is -2.0%, and its largest is 0.22 eV. Its differences between related molecules are 17% off, and 5 of the 5 that are clearly not zero have the right sign. The other methods' mean errors are PBE0-D3(BJ) 11.1% on 14, r²SCAN-D4 15.0% on 14, B2GP-PLYP-D3(BJ) 5.4% on 14, CCSD(T) 1.2% on 14.", "On 16 measured thresholds of dissociative ionisation (of halomethanes, three hydrides and three carbonyls), ωB97M-V is off by a mean of 0.25 eV (2.1%), which passes the limit of 3% that was set beforehand, as do its trends. It had no case like this one, so this counts as unchecked.", "Vertical affinities and the other thresholds have no check of their own."], "check_of_the_search": "120 of these molecules, of up to 25 atoms, were drawn at random and calculated again from other starts, with twice the search. Of 63 main-group ones, 59 kept their ionisation energies and adiabatic affinity within 0.05 eV (about 0.5% of an ionisation energy), and in 1 a value changed by over 0.2 eV or only one search found the ion. Of 57 with a transition metal, 54 kept their ionisation energies and adiabatic affinity within 0.05 eV (about 0.5% of an ionisation energy), and in none a value changed by over 0.2 eV or only one search found the ion.", "check_in_a_second_code": "Psi4 1.11 repeated ωB97M-V's single points for 56 small molecules drawn at random, from its own first guess and with no search for the electronic state. Of 99 adiabatic ionisation energies and affinities, 88 agree within 0.02 eV (about 0.2% of an ionisation energy, or 1% of an affinity), and 9 differ by over 0.1 eV. In 8 of those Psi4's total energies are the higher, as they would be if it stopped in a higher state. The median difference is 0.3 meV. ", "doubts": ["Some of these results are doubtful; see the notes after them."], "ionisation": {"vertical_ionisation_energy": {"eV": {"ωB97M-V": 8.02, "PBE0-D3(BJ)": 7.89, "r²SCAN-D4": 7.6, "B2GP-PLYP-D3(BJ)": 8.14}, "agreement": "They agree on its sign, and span 0.54 eV (7% of ωB97M-V's).", "of_which_eV": {"spin–orbit": 0.0}}, "adiabatic_ionisation_energy": {"eV": {"ωB97M-V": 7.72, "PBE0-D3(BJ)": 7.62, "r²SCAN-D4": 6.92, "B2GP-PLYP-D3(BJ)": 6.72}, "agreement": "They agree on its sign, and span 1.00 eV (13% of ωB97M-V's).", "of_which_eV": {"zero-point": 0.09, "spin–orbit": 0.0}}, "the_ion's_relaxation_from_the_neutral's_structure_in_ωB97M-V_eV": -0.38, "the_orbital_that_is_emptied_in_ωB97M-V": {"percent_on": {"C 2p": 79, "Co 3d": 11, "O 2p": 5}, "rms_radius_Å": 1.9, "without_that_electron_it_is_a": "triplet"}}, "attachment": {"vertical_electron_affinity": {"eV": {"ωB97M-V": 0.72, "PBE0-D3(BJ)": 0.67, "r²SCAN-D4": 0.86, "B2GP-PLYP-D3(BJ)": 1.17}, "agreement": "They agree on its sign, and span 0.50 eV (69% of ωB97M-V's).", "of_which_eV": {"spin–orbit": -0.01}}, "adiabatic_electron_affinity": {"eV": {"ωB97M-V": 0.95, "PBE0-D3(BJ)": 0.89, "r²SCAN-D4": 1.07, "B2GP-PLYP-D3(BJ)": 1.4}, "agreement": "They agree on its sign, and span 0.51 eV (54% of ωB97M-V's).", "of_which_eV": {"zero-point": 0.09, "spin–orbit": -0.01}}, "anion's_vertical_detachment_energy": {"eV": {"ωB97M-V": 1.0, "PBE0-D3(BJ)": 0.97, "r²SCAN-D4": 1.15, "B2GP-PLYP-D3(BJ)": 1.46}, "agreement": "They agree on its sign, and span 0.49 eV (49% of ωB97M-V's).", "of_which_eV": {"spin–orbit": -0.01}}, "the_ion's_relaxation_from_the_neutral's_structure_in_ωB97M-V_eV": -0.14, "the_extra_electron's_orbital_in_the_relaxed_anion_in_ωB97M-V": {"percent_on": {"Co 3d": 92, "C 2p": 6}, "rms_radius_Å": 1.0, "without_that_electron_it_is_a": "quartet"}}, "breaking": {"a_threshold_is": "The least energy that an electron has to bring, for two parts at rest in their lowest forms. An ion can appear later than that, since no barrier or rate of breaking is calculated, and attachment happens only at the molecule's resonances, which aren't calculated either. A negative threshold means that the step gives out energy. To break a bond into neutrals or an ion pair, an electron usually has to excite the molecule first, which can take several eV more than the energy given. Only the breaks that are listed were calculated, and another, such as one within a ligand or the loss of H2 or HX, may need less.", "breaks": [{"parts": [{"species": "Co(OH)", "name": "hydroxocobalt", "spins": {"Co(OH)": "triplet", "Co(OH)⁺": "quartet", "Co(OH)⁻": "quartet"}, "in_ωB97M-V_eV": {"adiabatic ionisation energy": 8.04, "adiabatic electron affinity": 1.09}}, {"species": "EtCp", "name": "ethylcyclopentadienyl radical", "spins": {"EtCp": "doublet", "EtCp⁺": "triplet", "EtCp⁻": "singlet"}, "in_ωB97M-V_eV": {"adiabatic ionisation energy": 7.92, "adiabatic electron affinity": 1.67}}], "thresholds": [{"bond dissociation energy at 0 K": "Co(EtCp)(OH) → Co(OH) + EtCp", "eV": {"ωB97M-V": 3.42, "PBE0-D3(BJ)": 3.44, "r²SCAN-D4": 3.44, "B2GP-PLYP-D3(BJ)": 3.66}, "agreement": "They agree on its sign, and span 0.24 eV (7% of ωB97M-V's).", "of_which_eV": {"zero-point": -0.13, "spin–orbit": -0.08}}, {"dissociative ionisation": "e⁻ + Co(EtCp)(OH) → Co(OH)⁺ + EtCp + 2 e⁻", "eV": {"ωB97M-V": 11.46, "PBE0-D3(BJ)": 11.38, "r²SCAN-D4": 11.5, "B2GP-PLYP-D3(BJ)": 11.48}, "agreement": "They agree on its sign, and span 0.12 eV (1% of ωB97M-V's).", "of_which_eV": {"zero-point": -0.13, "spin–orbit": 0.0}, "dissociation_energy_of_Co(EtCp)(OH)⁺_into_these_in_ωB97M-V_eV": 3.74}, {"dissociative ionisation": "e⁻ + Co(EtCp)(OH) → Co(OH) + EtCp⁺ + 2 e⁻", "eV": {"ωB97M-V": 11.35, "PBE0-D3(BJ)": 11.26, "r²SCAN-D4": 11.19, "B2GP-PLYP-D3(BJ)": 11.47}, "agreement": "They agree on its sign, and span 0.28 eV (2% of ωB97M-V's).", "of_which_eV": {"zero-point": -0.11, "spin–orbit": -0.08}, "dissociation_energy_of_Co(EtCp)(OH)⁺_into_these_in_ωB97M-V_eV": 3.63}, {"dissociative attachment": "e⁻ + Co(EtCp)(OH) → Co(OH)⁻ + EtCp", "eV": {"ωB97M-V": 2.34, "PBE0-D3(BJ)": 2.28, "r²SCAN-D4": 2.24, "B2GP-PLYP-D3(BJ)": 2.4}, "agreement": "They agree on its sign, and span 0.16 eV (7% of ωB97M-V's).", "of_which_eV": {"zero-point": -0.15, "spin–orbit": 0.0}, "dissociation_energy_of_Co(EtCp)(OH)⁻_into_these_in_ωB97M-V_eV": 3.29}, {"dissociative attachment": "e⁻ + Co(EtCp)(OH) → Co(OH) + EtCp⁻", "eV": {"ωB97M-V": 1.76, "PBE0-D3(BJ)": 1.83, "r²SCAN-D4": 1.86, "B2GP-PLYP-D3(BJ)": 1.93}, "agreement": "They agree on its sign, and span 0.17 eV (10% of ωB97M-V's).", "of_which_eV": {"zero-point": -0.16, "spin–orbit": -0.08}, "dissociation_energy_of_Co(EtCp)(OH)⁻_into_these_in_ωB97M-V_eV": 2.71}, {"ion pair": "e⁻ + Co(EtCp)(OH) → Co(OH)⁺ + EtCp⁻ + e⁻", "eV": {"ωB97M-V": 9.8, "PBE0-D3(BJ)": 9.77, "r²SCAN-D4": 9.92, "B2GP-PLYP-D3(BJ)": 9.75}, "agreement": "They agree on its sign, and span 0.17 eV (2% of ωB97M-V's).", "of_which_eV": {"zero-point": -0.15, "spin–orbit": 0.0}}]}, {"parts": [{"species": "Co(EtCp)", "name": "(ethylcyclopentadienyl)cobalt", "spins": {"Co(EtCp)": "triplet", "Co(EtCp)⁺": "quartet", "Co(EtCp)⁻": "quartet"}, "in_ωB97M-V_eV": {"adiabatic ionisation energy": 6.5, "adiabatic electron affinity": 0.66}}, {"species": "OH", "name": "hydroxyl radical", "spins": {"OH": "doublet", "OH⁺": "triplet", "OH⁻": "singlet"}, "in_ωB97M-V_eV": {"adiabatic ionisation energy": 12.98, "adiabatic electron affinity": 1.7}}], "thresholds": [{"bond dissociation energy at 0 K": "Co(EtCp)(OH) → Co(EtCp) + OH", "eV": {"ωB97M-V": 4.24, "PBE0-D3(BJ)": 4.2, "r²SCAN-D4": 4.28, "B2GP-PLYP-D3(BJ)": 3.94}, "agreement": "They agree on its sign, and span 0.34 eV (8% of ωB97M-V's).", "of_which_eV": {"zero-point": -0.14, "spin–orbit": 0.0}}, {"dissociative ionisation": "e⁻ + Co(EtCp)(OH) → Co(EtCp)⁺ + OH + 2 e⁻", "eV": {"ωB97M-V": 10.74, "PBE0-D3(BJ)": 10.6, "r²SCAN-D4": 10.72, "B2GP-PLYP-D3(BJ)": 10.79}, "agreement": "They agree on its sign, and span 0.19 eV (2% of ωB97M-V's).", "of_which_eV": {"zero-point": -0.13, "spin–orbit": 0.0}, "dissociation_energy_of_Co(EtCp)(OH)⁺_into_these_in_ωB97M-V_eV": 3.02}, {"dissociative ionisation": "e⁻ + Co(EtCp)(OH) → Co(EtCp) + OH⁺ + 2 e⁻", "eV": {"ωB97M-V": 17.21, "PBE0-D3(BJ)": 17.16, "r²SCAN-D4": 17.28, "B2GP-PLYP-D3(BJ)": 16.87}, "agreement": "They agree on its sign, and span 0.41 eV (2% of ωB97M-V's).", "of_which_eV": {"zero-point": -0.18, "spin–orbit": 0.0}, "dissociation_energy_of_Co(EtCp)(OH)⁺_into_these_in_ωB97M-V_eV": 9.49}, {"dissociative attachment": "e⁻ + Co(EtCp)(OH) → Co(EtCp)⁻ + OH", "eV": {"ωB97M-V": 3.58, "PBE0-D3(BJ)": 3.4, "r²SCAN-D4": 3.29, "B2GP-PLYP-D3(BJ)": 3.16}, "agreement": "They agree on its sign, and span 0.42 eV (12% of ωB97M-V's).", "of_which_eV": {"zero-point": -0.18, "spin–orbit": 0.0}, "dissociation_energy_of_Co(EtCp)(OH)⁻_into_these_in_ωB97M-V_eV": 4.53}, {"dissociative attachment": "e⁻ + Co(EtCp)(OH) → Co(EtCp) + OH⁻", "eV": {"ωB97M-V": 2.53, "PBE0-D3(BJ)": 2.63, "r²SCAN-D4": 2.67, "B2GP-PLYP-D3(BJ)": 2.2}, "agreement": "They agree on its sign, and span 0.47 eV (19% of ωB97M-V's).", "of_which_eV": {"zero-point": -0.14, "spin–orbit": 0.0}, "dissociation_energy_of_Co(EtCp)(OH)⁻_into_these_in_ωB97M-V_eV": 3.48}, {"ion pair": "e⁻ + Co(EtCp)(OH) → Co(EtCp)⁺ + OH⁻ + e⁻", "eV": {"ωB97M-V": 9.04, "PBE0-D3(BJ)": 9.03, "r²SCAN-D4": 9.11, "B2GP-PLYP-D3(BJ)": 9.05}, "agreement": "They agree on its sign, and span 0.08 eV (1% of ωB97M-V's).", "of_which_eV": {"zero-point": -0.12, "spin–orbit": 0.0}}]}], "notes": ["In ωB97M-V the lowest dissociative ionisation here is e⁻ + Co(EtCp)(OH) → Co(EtCp)⁺ + OH + 2 e⁻, at 10.74 eV. It's the lowest in the other methods too.", "In ωB97M-V the lowest dissociative attachment here is e⁻ + Co(EtCp)(OH) → Co(OH) + EtCp⁻, at 1.76 eV. It's the lowest in the other methods too."]}, "structures": [{"species": "Co(EtCp)(OH)", "spin": "quartet", "⟨S²⟩_in_ωB97M-V": 3.76, "spins_relaxed": ["doublet", "quartet"], "electronic_energies_of_other_low_spins_over_this_one_eV": {"doublet": {"ωB97M-V": 0.61, "PBE0-D3(BJ)": 0.56, "r²SCAN-D4": 0.28, "B2GP-PLYP-D3(BJ)": 0.78, "note": "This is a mixture of spins (⟨S²⟩ is 1.14 in ωB97M-V), so the pure doublet's gap may differ much."}}, "in_ωB97X-D3(BJ)": {"parts": [{"part": "Co", "count": 1, "Hirshfeld_charge_e": 0.36, "Hirshfeld_spin": 2.57}, {"part": "EtCp", "count": 1, "distances_Å": {"Co–C": [2.163, 2.205, 2.205, 2.274, 2.288]}, "Hirshfeld_charge_e": -0.07, "Hirshfeld_spin": 0.26}, {"part": "OH", "count": 1, "distances_Å": {"Co–O": 1.789}, "Hirshfeld_charge_e": -0.29, "Hirshfeld_spin": 0.17}], "angles_degrees": {"EtCp–Co–O": [160]}, "zero_point_energy_eV": 4.184, "atoms_Å": "Co 0.000 0.000 0.000; C -1.507 0.848 -1.476; C -0.762 -0.162 -2.151; C 0.091 0.024 -3.380; C 1.167 1.102 -3.225; C -0.952 -1.378 -1.434; C -1.819 -1.125 -0.326; C -2.161 0.259 -0.357; H -1.558 1.900 -1.761; H 0.564 -0.940 -3.628; H -0.563 0.273 -4.233; H 1.855 0.850 -2.402; H 0.719 2.083 -2.998; H 1.758 1.210 -4.148; H -0.516 -2.341 -1.703; H -2.181 -1.863 0.390; H -2.813 0.775 0.347; O 1.507 0.715 0.647; H 1.972 1.463 0.267"}}, {"species": "Co(EtCp)(OH)⁺", "spin": "singlet", "spins_relaxed": ["singlet", "triplet", "quintet"], "electronic_energies_of_other_low_spins_over_this_one_eV": {"triplet": {"ωB97M-V": 0.13, "PBE0-D3(BJ)": 0.1, "r²SCAN-D4": 0.49, "B2GP-PLYP-D3(BJ)": 1.28, "note": "This is a mixture of spins (⟨S²⟩ is 2.40 in ωB97M-V), so the pure triplet's gap may differ much."}, "quintet": {"ωB97M-V": 0.46, "PBE0-D3(BJ)": 0.29, "r²SCAN-D4": 0.67, "B2GP-PLYP-D3(BJ)": 1.53}}, "starts_relaxed": {"by the learned potential": 112, "by DFT": 7}, "in_ωB97X-D3(BJ)": {"parts": [{"part": "Co", "count": 1, "Hirshfeld_charge_e": 0.39}, {"part": "EtCp", "count": 1, "distances_Å": {"Co–C": [1.985, 2.005, 2.022, 2.054, 2.059]}, "Hirshfeld_charge_e": 0.66}, {"part": "OH", "count": 1, "distances_Å": {"Co–O": 1.667}, "Hirshfeld_charge_e": -0.05}], "angles_degrees": {"EtCp–Co–O": [154]}, "zero_point_energy_eV": 4.271, "atoms_Å": "Co 0.000 0.000 0.000; C -1.204 1.132 -1.100; C -0.648 0.084 -1.913; C 0.238 0.242 -3.111; C 1.097 1.505 -3.111; C -1.058 -1.161 -1.325; C -1.846 -0.892 -0.183; C -1.934 0.526 -0.030; H -1.041 2.201 -1.234; H 0.862 -0.661 -3.207; H -0.434 0.237 -3.989; H 1.772 1.529 -2.241; H 0.484 2.419 -3.107; H 1.719 1.535 -4.017; H -0.731 -2.147 -1.659; H -2.235 -1.633 0.517; H -2.415 1.053 0.796; O 1.313 0.763 0.687; H 1.706 1.645 0.729"}}, {"species": "Co(EtCp)(OH)⁻", "spin": "triplet", "⟨S²⟩_in_ωB97M-V": 2.03, "spins_relaxed": ["singlet", "triplet", "quintet"], "starts_relaxed": {"by the learned potential": 36, "by DFT": 5}, "in_ωB97X-D3(BJ)": {"parts": [{"part": "Co", "count": 1, "Hirshfeld_charge_e": 0.01, "Hirshfeld_spin": 1.86}, {"part": "EtCp", "count": 1, "distances_Å": {"Co–C": [2.193, 2.195, 2.206, 2.215, 2.216]}, "Hirshfeld_charge_e": -0.59, "Hirshfeld_spin": 0.06}, {"part": "OH", "count": 1, "distances_Å": {"Co–O": 1.888}, "Hirshfeld_charge_e": -0.42, "Hirshfeld_spin": 0.08}], "angles_degrees": {"EtCp–Co–O": [176]}, "zero_point_energy_eV": 4.098, "atoms_Å": "Co 0.000 0.000 0.000; C -2.162 -0.355 0.249; C -1.961 0.749 -0.635; C -2.417 2.170 -0.419; C -2.049 2.730 0.958; C -1.259 0.261 -1.778; C -1.024 -1.137 -1.601; C -1.579 -1.516 -0.346; H -2.677 -0.321 1.211; H -1.962 2.803 -1.201; H -3.513 2.246 -0.564; H -0.960 2.667 1.112; H -2.525 2.144 1.762; H -2.373 3.781 1.070; H -0.961 0.863 -2.640; H -0.508 -1.797 -2.302; H -1.565 -2.519 0.085; O 1.588 0.509 0.885; H 1.662 0.054 1.730"}}], "notes_on_the_results": {"doubts": ["The triplet of Co(EtCp)(OH)⁺ lies too close to its singlet to be sure of its spin.", "In ωB97M-V, Co(OH) is a mixture of spins (⟨S²⟩ is 2.29, against 2.00 for a pure triplet), and no energy is corrected for that.", "The methods disagree on the spin of EtCp⁺: the singlet is lower in ωB97M-V, by up to 0.08 eV. The relaxed EtCp⁺ is taken as the triplet in every method.", "In ωB97M-V, Co(EtCp)(OH)⁺ at the neutral's structure is a mixture of spins (⟨S²⟩ is 2.56, against 2.00 for a pure triplet), and no energy is corrected for that."]}, "run_times": ["ωB97X-D3(BJ) relaxations of a neutral species, with its vibrations, and its single points in four functionals and with spin–orbit coupling, and its ions at that structure, its Hartree–Fock orbitals and its dipole in small fields, in PySCF, 3 runs (16 to 19 atoms): 939 to 3,891 s each on 8 vCPUs (AMD EPYC).", "search over the ions' shapes, conformers and spins, with the learned potential OrbMol-v2, 4 runs (3 to 19 atoms): 22 to 233 s each on 4 vCPUs (AMD EPYC).", "ωB97X-D3(BJ) relaxations of a cation, with its vibrations, and its single points in four functionals and with spin–orbit coupling, in PySCF, 3 runs (16 to 19 atoms): 622 to 3,132 s each on 8 vCPUs (AMD EPYC).", "ωB97X-D3(BJ) relaxations of an anion, with its vibrations, and its single points in four functionals and with spin–orbit coupling, in PySCF, 3 runs (16 to 19 atoms): 391 to 4,256 s each on 8 vCPUs (AMD EPYC, Intel Xeon).", "search over shapes, conformers and spins, with the learned potential OrbMol-v2 (3 atoms): 12 s on 4 vCPUs (AMD EPYC).", "ωB97X-D3(BJ) relaxations of a neutral species, with its vibrations, and its single points in four functionals and with spin–orbit coupling, and its ions at that structure, its Hartree–Fock orbitals and its dipole in small fields, in PySCF, 2 runs (2 to 3 atoms): 21 to 534 s each on 4 vCPUs (AMD EPYC).", "ωB97X-D3(BJ) relaxations of a cation, with its vibrations, and its single points in four functionals and with spin–orbit coupling, in PySCF, 2 runs (2 to 3 atoms): 16 to 151 s each on 4 vCPUs (AMD EPYC).", "ωB97X-D3(BJ) relaxations of an anion, with its vibrations, and its single points in four functionals and with spin–orbit coupling, in PySCF, 2 runs (2 to 3 atoms): 16 to 457 s each on 4 vCPUs (AMD EPYC)."]}